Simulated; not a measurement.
{"step": "Al(N(CH3)2)2(dmap)* → Al(N(CH3)2)2* + dmap*", "abbreviations": {"dmap": "1-dimethylamino-2-propoxide, C5H12NO"}, "face": "NiAl(100)", "about": "Part of a network of reactions for the thermal atomic layer deposition of NiAl on itself. The slab was cut from the crystal at rev-vdW-DF2's lattice (a = 2.881 Å), and is 8.6 Å thick, with its lowest 57% of atoms held and Al outermost. In rev-vdW-DF2 its surface energy is 26% above that of the lowest face that was tried, (110), at chemical potentials midway between those of the film's equilibria with its two neighbouring solids. In rev-vdW-DF2's tests of this slab with Cl, CO and an adatom, a finer k-mesh than the energies' moved an energy of adsorption by up to 0.02 eV (1.4%), a wider cell (where the site was the same) by 0.007 eV (0.4%), and more held layers by 0.03 eV (1.9%), where the percentages are of those energies' mean size.", "method": "Plane-wave PAW DFT in our DFT code. rev-vdW-DF2 made the structures and vibrations, from starts that learned potentials proposed, and r²SCAN+rVV10, optB88-vdW and RPBE are single points on those structures. optB88-vdW is close kin to rev-vdW-DF2, so their agreement shows little, and RPBE has no dispersion, so it binds large fragments too weakly. A star marks what is adsorbed. Each fragment is alone in its cell on a clean face, where a film that grows is crowded and rough. Energies are electronic, with no zero-point energy unless they say so. The slab is Al72Ni54, with its lowest 72 atoms held, in a cell of 1.49 nm² by 27.5 Å, with a dipole correction. Its k-mesh is 2×2 shifted for structures and 3×3 shifted for energies, which are extrapolated from a Gaussian smearing of 0.2 eV. Each energy had a search for lower electronic states. rev-vdW-DF2's also tested for a magnet, and the other methods have spin only where it found one. Wavenumbers are with the slab held still, so by the reduced mass the stretch of a bond to one of its atoms is too low, by up to about half where that atom is much the lighter. Reactants and products are each at their lowest found, and apart, from runs that aren't among those timed here. Free molecules and solids were relaxed in rev-vdW-DF2 too, in cells and meshes of their own, and each method has one cutoff for them and the slab. Atoms count as bonded within 1.22 times the sum of their covalent radii plus 0.1 Å, and hollows of different stacking aren't told apart.", "search": "The learned potential PET-MAD began 32 scans, and refined the lowest, which it also tried at 24 other places. Another learned potential climbed from 32 copies of the lowest tops. DFT tried 1 of the lowest paths, and a lower one may exist. Moves between sites and conformers are taken to be faster than the step. One calculator jumped between all these structures, which is the likely cause of any warning on its trajectory's energy.", "known_errors": ["Against 15 barriers of small molecules on Ru, Rh, Ir and NiAl, derived from measurements (three are those of functionals that match molecular beams, one of them RPBE), the mean absolute error was 0.41 eV (46% of the mean size) in rev-vdW-DF2, 0.50 (55%) in r²SCAN+rVV10, 0.35 (39%) in optB88-vdW and 0.16 (18%) in RPBE. On average rev-vdW-DF2 put the 7 from the gas 0.56 eV (77%) too low, the 5 splittings on the surface 0.29 eV (31%) too low and the 3 recombinations 0.28 eV (22%) too high. In rev-vdW-DF2, 29 differences between them of over 0.2 eV (0.87 on average) were 58% off, and 86% had the right sign. So rev-vdW-DF2 missed our pass mark (0.2 eV and 25%, with differences under 50% off and 85% right in sign). RPBE met it. Trends between faces are barely tested. No measured case had a halogen, a precursor or a large ligand, or was on Mo or a silicide.", "In all 26 whole reactions that were checked against tabulated enthalpies (of metal halides, carbonyls and RuO₄), all four methods put the way from the gaseous precursor to the film too far uphill, by a mean 1.6 to 1.9 eV a molecule (47% to 57% of the mean size). Their spread doesn't show this error, and how it's shared among the steps is unknown.", "A random 162 steps were searched again on PET-MAD alone, about three times as hard and from another seed. In rev-vdW-DF2 its top was over 0.1 eV lower (about 14% of a typical barrier) in 24, and that much higher in 11. Only 10 of the lower ones were converged saddles that lead to the products, and those were at most 0.5 eV lower.", "As a test of the program alone, VASP made r²SCAN+rVV10 single points on the same structures for 1099 steps of smaller fragments without spin. Its barriers differed from our DFT code's by a mean 0.004 eV (0.6% of their mean size), and by at most 0.03."], "outcome": "The top is a saddle that was converged on DFT's forces, with a negative curvature along its mode. DFT relaxations from its two sides gave the structures before and after it. Those could stop at 0.05 eV/Å, so either may be a shelf and no true minimum.", "top_above_the_reactants_eV": {"rev-vdW-DF2": 0.42, "r²SCAN+rVV10": 0.49, "optB88-vdW": 0.42, "RPBE": 0.3, "range": "0.19 eV, 47% of their mean size (0.07 eV without RPBE)"}, "top_above_the_free_molecule_eV": {"rev-vdW-DF2": -2.9, "r²SCAN+rVV10": -3.06, "optB88-vdW": -3.06, "RPBE": -0.9, "range": "2.16 eV, 87% of their mean size (0.16 eV without RPBE)", "signs": "agree"}, "reaction_energy_eV": {"rev-vdW-DF2": -0.36, "r²SCAN+rVV10": -0.38, "optB88-vdW": -0.23, "RPBE": -0.41, "range": "0.18 eV, 52% of their mean size (0.15 eV without RPBE)", "signs": "agree"}, "rates": {"about": "By transition-state theory, at kT/h over the highest in free energy of the top and the two sides, with no tunnelling, diffusion or count of equivalent paths. Where two fragments meet, a constant is per site, and is to be multiplied by both coverages. The adsorbate's atoms vibrate harmonically on a rigid slab, with imaginary modes and those under 50 cm⁻¹ raised to that, which understates the entropy of what is loosely bound.", "°C": [200, 300, 400], "forward": {"rev-vdW-DF2_zero_point_change_to_the_top_eV": -0.02, "rev-vdW-DF2_prefactor_over_the_top_at_300_°C_per_s": "1.1e+13", "log10_rate_constant_per_s": {"rev-vdW-DF2": [8.8, 9.6, 10.1], "r²SCAN+rVV10": [8.0, 8.9, 9.6], "optB88-vdW": [8.8, 9.5, 10.1], "RPBE": [10.0, 10.5, 10.9], "range": [2.0, 1.6, 1.3], "range_without_RPBE": [0.8, 0.7, 0.5]}}, "backward": {"rev-vdW-DF2_zero_point_change_to_the_top_eV": -0.03, "rev-vdW-DF2_prefactor_over_the_top_at_300_°C_per_s": "2.3e+13", "log10_rate_constant_per_s": {"rev-vdW-DF2": [5.4, 6.8, 7.8], "r²SCAN+rVV10": [4.4, 6.0, 7.1], "optB88-vdW": [6.7, 7.9, 8.8], "RPBE": [6.1, 7.4, 8.3], "range": [2.3, 1.9, 1.7], "range_without_RPBE": [2.3, 1.9, 1.7]}}, "from_the_gas": {"about": "Of an ideal gas that is trapped at every collision, and then either leaves or takes this step, on 15 sites a nm².", "collisions_per_site_and_s_at_10_Pa": [5500.0, 5000.0, 4600.0], "log10_chance_per_collision": {"rev-vdW-DF2": [0.0, 0.0, 0.0], "r²SCAN+rVV10": [0.0, 0.0, 0.0], "optB88-vdW": [0.0, 0.0, 0.0], "RPBE": [0.0, -0.4, -1.2], "range": [0.0, 0.4, 1.2], "range_without_RPBE": [0.0, 0.0, 0.0]}}}, "in_rev-vdW-DF2": {"apart": {"Al(N(CH3)2)2(dmap)*": "Al to 3 Al; O to 1 Al; N to 1 Al (×2)", "Al(N(CH3)2)2*": "Al to 4 Al and 1 Ni; N to 1 Al (×2)", "dmap*": "O to 2 Al; N to 1 Al"}, "along_the_path": {"before": {"eV_against_the_top_on_the_structures_mesh": -0.42, "parting_Al1–O8_Å": 1.93, "bonded": "Al to 3 Al; O to 1 Al; N to 1 Al (×2)"}, "top": {"eV_against_the_top_on_the_structures_mesh": 0.0, "parting_Al1–O8_Å": 2.88, "bonded": "Al to 2 Al; O to 1 Al; N to 1 Al (×2)"}, "after": {"eV_against_the_top_on_the_structures_mesh": -0.32, "parting_Al1–O8_Å": 4.51, "bonded": "Al to 4 Al; O to 1 Al; N to 1 Al (×2)"}}, "at_the_top": {"bonds_to_the_slab_Å": {"Al1–Al(s)": [2.47, 3.03], "O8–Al(s)": [1.79], "N12–Al(s)": [2.2], "N25–Al(s)": [2.06]}, "own_bonds_Å": {"C2–C6": 1.53, "C6–O8": 1.41, "C6–C9": 1.53, "C9–N12": 1.51, "N12–C13": 1.49, "N12–C17": 1.49, "Al1–N25": 1.97, "C21–N25": 1.49, "N25–C26": 1.48, "Al1–N34": 1.81, "C30–N34": 1.45, "N34–C35": 1.46}, "bader_charge_e": -1.72, "bader_charges_e": {"Al1": 1.07, "C2": 0.01, "C6": 0.56, "O8": -1.38, "C9": 0.25, "N12": -1.1, "C13": 0.27, "C17": 0.27, "C21": 0.27, "N25": -1.49, "C26": 0.27, "C30": 0.36, "N34": -1.41, "C35": 0.34}, "work_function_eV": {"clean": 4.24, "with_it": 3.13}, "largest_move_of_a_slab_atom_Å": 0.18, "wavenumbers_cm-1": "76i 63 70 71 77 84 90 103 115 125 159 167 179 186 198 205 217 222 227 228 248 257 262 280 295 299 312 338 351 352 378 386 449 462 479 497 501 533 629 803 862 880 889 928 964 965 995 1006 1052 1061 1073 1074 1077 1080 1087 1122 1128 1136 1153 1159 1163 1196 1209 1253 1277 1309 1346 1352 1362 1378 1378 1391 1399 1402 1408 1410 1416 1417 1420 1423 1424 1425 1430 1436 1437 1439 1444 1446 1451 1468 2842 2848 2857 2862 2878 2881 2885 2889 2898 2908 2925 2933 2944 2947 2954 2963 2966 2966 2986 2992 3007 3011 3021 3029", "structure_Å": "Al1 0.00 0.00 2.26; C2 -3.25 3.03 3.63; H3 -3.76 3.69 2.91; H4 -3.79 3.07 4.59; H5 -2.24 3.42 3.79; C6 -3.18 1.60 3.09; H7 -2.66 0.97 3.84; O8 -2.42 1.52 1.90; C9 -4.61 1.07 2.95; H10 -5.22 1.76 2.33; H11 -5.05 1.06 3.97; N12 -4.79 -0.31 2.38; C13 -3.78 -1.23 2.94; H14 -2.78 -0.95 2.59; H15 -4.00 -2.26 2.61; H16 -3.80 -1.20 4.04; C17 -6.12 -0.78 2.85; H18 -6.14 -0.80 3.95; H19 -6.91 -0.10 2.48; H20 -6.32 -1.79 2.46; C21 2.46 1.34 2.87; H22 2.90 0.39 2.52; H23 2.31 1.27 3.96; H24 3.18 2.15 2.67; N25 1.17 1.58 2.18; C26 0.57 2.81 2.76; H27 1.21 3.69 2.56; H28 0.46 2.70 3.86; H29 -0.43 2.98 2.34; C30 0.03 -0.03 5.22; H31 0.86 -0.52 5.77; H32 0.29 1.04 5.10; H33 -0.86 -0.08 5.87; N34 -0.21 -0.65 3.94; C35 -0.59 -2.05 4.09; H36 -1.51 -2.16 4.71; H37 0.21 -2.64 4.59; H38 -0.78 -2.52 3.11; Al(s) -0.73 -0.44 -0.06; Al(s) 1.30 1.69 0.12; Al(s) -2.69 1.70 0.15; Al(s) -4.78 -0.36 0.18"}}, "notes": ["Whatever has over nine atoms other than H is in a wider cell than the rest. Each energy is taken against its own cell's clean slab.", "No barrier was sought between the gas and its adsorbed state."], "run_times": ["a search for a fragment's poses with the learned potential PET-MAD (164 atoms): 1,570 s on 16 vCPUs (AMD EPYC).", "a search for a step's saddles with the learned potential PET-MAD (164 atoms): 2,067 s on 16 vCPUs (Intel Xeon).", "rev-vdW-DF2 search for a saddle and its ends in our DFT code, with the learned potential PET-MAD choosing the steps (164 atoms): 572 s on 16 vCPUs (AMD EPYC).", "rev-vdW-DF2 relaxation of a slab in our DFT code (126 atoms): 69 s on 16 vCPUs (Intel Xeon).", "rev-vdW-DF2 single point on a slab in our DFT code, with a search for lower electronic states, 3 runs (126 to 164 atoms): 41 to 759 s each on 16 vCPUs (AMD EPYC).", "r²SCAN+rVV10 single point on a slab in our DFT code, with a search for lower electronic states, 2 runs (126 to 164 atoms): 311 to 522 s each on 16 vCPUs (Intel Xeon).", "optB88-vdW single point on a slab in our DFT code, with a search for lower electronic states, 2 runs (126 to 164 atoms): 259 to 300 s each on 16 vCPUs (Intel Xeon).", "RPBE single point on a slab in our DFT code, with a search for lower electronic states, 2 runs (126 to 164 atoms): 112 to 196 s each on 16 vCPUs (Intel Xeon).", "searches for saddles and their ends with a learned potential, and not DFT (164 atoms): 17 s on one shared H100.", "rev-vdW-DF2 force constants of an adsorbate by finite differences in our DFT code, 7 runs (164 atoms): 1,078 to 2,219 s each on 16 vCPUs (AMD EPYC, Intel Xeon)."]}